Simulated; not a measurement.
{"formula": "Ta2Ni3Rh3", "space_group": "Pmmm", "property": "relaxed structure and formation energy", "method": {"name": "r²SCAN", "program": "dft", "known_error": "On alloys and other crystals with few anions or none in our tests, it missed measured formation enthalpies by 0.05 eV per atom and volumes by 1.5% on average. Its competing phases and elements may have used one too. Put on one zero, their energies agreed within 0.13 meV per atom in nine of ten, but about one magnetic run in fifty ended in another state."}, "notes": ["A learned potential took the relaxation's first steps, and DFT finished it. No distortion of lower symmetry was looked for, except any that an order of spins or orbitals brings, so the crystal may be unstable against one.", "The values with spin–orbit coupling rest on a further run, with no atom moved. All the others leave it out.", "The hull is built from a list of measured and predicted phases of these elements, in the same method. Most of those were relaxed by a learned potential and then loosely by DFT, which in a few left the potential's cell as it was.", "In our tests the cohesive energies of 22 transition metals missed by 0.4 eV per atom on average, and a compound carries its elements' errors in proportion.", "The states at the Fermi level are averaged over about 0.1 eV.", "A label such as Ni1 counts that element's sites, in the structure's order.", "The formation energy is relative to bcc Ta, ferromagnetic fcc Ni and fcc Rh.", "Our list of phases has no other structure of this formula, so none was compared."], "values": {"formation_energy_eV_per_atom": -0.497, "energy_above_hull_meV_per_atom": 5, "cohesive_energy_eV_per_atom": 6.27, "band_gap_eV": 0.0, "states_at_fermi_level_per_eV_per_atom": 0.51, "unenhanced_sommerfeld_coefficient_mJ_per_K2_per_mol_of_atoms": 1.19, "density_g_per_cm3": 13.22, "volume_Å3_per_atom": 13.29, "magnetic_order": "none", "formation_energy_with_spin_orbit_eV_per_atom": -0.5, "band_gap_with_spin_orbit_eV": 0.0, "states_at_fermi_level_with_spin_orbit_per_eV_per_atom": 0.53, "dimensions_of_bonding": 3, "is_polar": false, "nearest_neighbours_Å": {"Ni–Ni": 2.63, "Ni–Rh": 2.63, "Ta–Rh": 2.63}, "neighbours": {"Ta": "6 Rh (2 at 2.63 and 4 at 2.66 Å) and 6 Ni (2 at 2.64 and 4 at 2.68 Å) [cuboctahedron]", "Ni1": "4 Ni at 2.63 Å, 4 Ta at 2.64 Å and 4 Rh at 2.68 Å [cuboctahedron]", "Ni2": "2 Ni at 2.63 Å, 6 Rh (2 at 2.63, 2 at 2.66 and 2 at 2.67 Å) and 4 Ta at 2.68 Å [cuboctahedron]", "Rh1": "8 Ni (4 at 2.63 and 4 at 2.68 Å) and 4 Ta at 2.63 Å [cuboctahedron]", "Rh2": "4 Ta at 2.66 Å, 4 Ni at 2.67 Å and 4 Rh at 2.68 Å [cuboctahedron]", "Rh3": "4 Ta at 2.66 Å, 4 Ni at 2.66 Å and 4 Rh at 2.68 Å [cuboctahedron]"}, "shortest_distances_of_other_pairs_Å": {"Ta–Ta": 3.65}, "lowest_mixture_of_other_formulas": [{"formula": "TaNiRh2", "space_group": "P4/mmm", "share_of_atoms": 0.75, "formation_energy_eV_per_atom": -0.555, "structure_is_from": "Alexandria"}, {"formula": "TaNi3", "space_group": "I4/mmm", "share_of_atoms": 0.25, "formation_energy_eV_per_atom": -0.341, "structure_is_from": "the Materials Project"}], "energy_above_that_mixture_meV_per_atom": 5}, "structure": {"cell": {"a": 3.793, "b": 3.799, "c": 7.378}, "sites": [["Ta", "2q", 0, 0, 0.2475], ["Ni", "1e", 0, 0.5, 0], ["Ni", "2t", 0.5, 0.5, 0.2463], ["Rh", "1b", 0.5, 0, 0], ["Rh", "1d", 0.5, 0, 0.5], ["Rh", "1g", 0, 0.5, 0.5]], "relaxed_in": "r²SCAN", "before_relaxation": {"source": "a calculated one from the Alexandria database", "space_group": "Pmmm", "cell": {"a": 3.826, "b": 3.84, "c": 7.469}, "sites": [["Ta", "2q", 0, 0, 0.2476], ["Ni", "1e", 0, 0.5, 0], ["Ni", "2t", 0.5, 0.5, 0.2462], ["Rh", "1b", 0.5, 0, 0], ["Rh", "1d", 0.5, 0, 0.5], ["Rh", "1g", 0, 0.5, 0.5]]}}, "notes_on_the_results": {"notes": ["The relaxed crystal is itself among the listed phases, one from Alexandria.", "No lower state came from starting with parallel or opposed spins."]}, "run_times": {"relaxation_and_ground_state": ["The learned potential PET-OMat, first guess at the structure, which DFT may not use (8 atoms): 9 s on 4 vCPUs (AMD EPYC).", "r²SCAN single point, 11 runs (8 atoms): from 9 s (294 k-points, light settings) to 53 s (294 k-points, spin-polarised, light settings) on 4 vCPUs (AMD EPYC), summing to 3.7 min.", "r²SCAN single point, 4 runs (16 atoms, spin-polarised, light settings): from 11 s (160 k-points) to 16 s (150 k-points) on 16 vCPUs (AMD EPYC), summing to 53 s.", "r²SCAN relaxation, 2 runs (8 atoms): 13 s (392 k-points, 5 steps) and 14 s (810 k-points, 4 steps) on 16 vCPUs (AMD EPYC).", "r²SCAN single point with band energies (8 atoms, 448 k-points, bands at 352 k-points): 13 s on 16 vCPUs (AMD EPYC).", "r²SCAN single point with density of states (8 atoms, 160 k-points, 1,280-point k-mesh for the density of states): 22 s on 4 vCPUs (AMD EPYC).", "r²SCAN+SOC single point with density of states (8 atoms, 160 k-points, 1,280-point k-mesh for the density of states): 33 s on 16 vCPUs (AMD EPYC).", "Together these used 50 vCPU-minutes."]}}